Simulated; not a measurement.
{"formula": "La4ZnIn3", "space_group": "P4/mmm", "property": "electron–phonon coupling and superconductivity", "method": {"name": "An attempt at harmonic phonons and their coupling to the electrons by linear response in r²SCAN, without spin–orbit coupling, and then at the isotropic Eliashberg equations, with an assumed μ* of 0.13, the conventional value (arXiv:cond-mat/9604124), which we take at the phonons' root mean square energy", "program": "dft", "known_error": "In our tests, several metals that have been made had an imaginary phonon in PBEsol, and of the 48 that didn't, three had one in r²SCAN."}, "notes": ["The DFT code relaxed the crystal again in r²SCAN, where its volume is the same. Linear response gave its harmonic phonons and their coupling to the electrons, on a mesh that stands for a supercell 12 Å wide. The electrons' smearing of 0.4 eV, with which the phonons were calculated, can hide a weak charge-density wave. For the sums over the Fermi surface, the phonons and their coupling were interpolated onto a much denser mesh."], "caution": "Some of these results are doubtful; see the notes after them.", "structure": {"cell": {"a": 3.839, "c": 16.189}, "sites": [["La", "2g", 0, 0, 0.1095], ["La", "2g", 0, 0, 0.3698], ["Zn", "1c", 0.5, 0.5, 0], ["In", "1d", 0.5, 0.5, 0.5], ["In", "2h", 0.5, 0.5, 0.2378]], "relaxed_in": "r²SCAN", "starting_structure": "a calculated one from the Alexandria database"}, "values": {"electron_phonon_coupling_lambda": null, "superconducting_temperature_K": null}, "ground_state": {"method": "r²SCAN", "program": "dft", "energy_above_hull_meV_per_atom": 18, "magnetic_order": "none"}, "notes_on_the_results": {"notes": ["No value is given. In r²SCAN it has an imaginary harmonic phonon, of 3.3i meV at q = (0.5, 0, 0) in the reciprocal axes of the cell that is given. The crystal may distort, or be held by its atoms' own motion, or the functional may be wrong. A mode this small can also come from too few k-points. In that phonon, In has 56% of the atoms' mean square displacement, La 34% and Zn 11%. That displacement is 66% in the plane of a and b and 34% along c. Of the mean square motion between In and its nearest neighbours (La), 1% is along the bonds and the rest across them. There were 2 runs, in which the phonons' mesh, the k-points and the Fermi surface's mesh stood for supercells of the following widths. At 12, 35 and 92 Å, some phonons came out imaginary between the calculated wavevectors, and λ was 0.47. At 15, 31 and 92 Å, a calculated phonon was imaginary, at 3.3i meV. The last run that gave numbers is the one at 12, 35 and 92 Å.", "The run's numbers follow all the same. They may be far off.", "Coupling: λ = 0.47, with 0.67 states per eV per atom at r²SCAN's Fermi level. The phonons that couple have a logarithmic mean of 7.0 meV and a root mean square of 9.7 meV, so λ⟨ω²⟩ = 43 meV². That product goes inversely as the mass of the atoms that move, so it weighs light atoms most, and compares the strength of scattering only between crystals of like masses. The highest phonon is 17.6 meV.", "Phonons under 7.2 meV give half of λ. By wavevector, the 41% of the zone that couples most strongly gives half. The three lowest of the 24 branches give 39%. By the atoms that move, La gives 0.22, Zn gives 0.05 and In gives 0.19.", "Transition: the isotropic Eliashberg equations give 0.32 K with an assumed repulsion of μ* = 0.13 at the phonons' root mean square energy, 0.61 K with 0.10 and 0.14 K with 0.16. McMillan's formula gives 0.40 K, and Allen and Dynes's 0.41 K.", "The anisotropic equations, which let the gap vary over the Fermi surface as it can in a clean crystal, and follow the density of states away from the Fermi level, give 0.47 K. At a quarter of that temperature, the middle 90% of the states at the Fermi level have gaps of 0.024 to 0.084 meV, a spread of 95% of their mean. With a transition under 1 K, that spread is unsure, and isn't among the values.", "The coupling makes the electrons 1 + λ = 1.47 times as heavy, and with that their heat capacity over the temperature is γ = 18.43 mJ/(mol K²) per formula unit. The bands alone give a plasma energy of E = 3.1 eV and a Fermi speed of v = 0.41 × 10⁶ m/s, in the mean over directions. Without defects, the London penetration depth is then ħc√(1 + λ)/E = 76 nm. Mitrović's fit gives a superconducting gap of Δ = 0.0488 meV for the isotropic transition, and so a coherence length of ħv/(πΔ(1 + λ)) = 1200 nm.", "With an eighth of the points on the mesh for the Fermi surface, λ comes out 1% higher, and the transition within 0.1 K. The full mesh's density of states is within 3% of the converged one. These numbers are from the run at 12, 35 and 92 Å. The phonons were calculated directly at none of the wavevectors that would double the primitive cell, so an instability there could be missed. The usual correction of the interpolated phonons, from a finer mesh of k-points, couldn't be had, so they are interpolated plainly, which can put λ a fifth or more off."]}, "run_times": {"this_property": ["r²SCAN single point, 2 runs (8 atoms): 7 s (36 k-points) and 23 s (507 k-points) on 4 vCPUs (Intel Xeon).", "r²SCAN relaxation (8 atoms, 196 k-points, 2 steps): 16 s on 4 vCPUs (Intel Xeon).", "r²SCAN DFPT electron–phonon coupling with its ground state, Boltzmann resistivity and Eliashberg equations (8 atoms, 243 k-points, 9-point q-mesh, 4,608-point fine k- and q-mesh): 36 min on 60 vCPUs (Intel Xeon).", "r²SCAN DFPT electron–phonon coupling with its ground state, Boltzmann resistivity and Eliashberg equations, stopped early after an imaginary phonon (8 atoms, 128 k-points, 16-point q-mesh): 3.0 min on 60 vCPUs (Intel Xeon).", "Together these used 39 vCPU-hours."]}}